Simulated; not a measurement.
{"formula": "ZrCoAl", "space_group": "Pnma", "property": "relaxed structure and formation energy", "method": {"name": "r²SCAN", "program": "dft", "known_error": "On alloys and other crystals with few anions or none in our tests, it missed measured formation enthalpies by 0.05 eV per atom and volumes by 1.5% on average. Its competing phases and elements may have used any of our builds. Put on one zero, their energies agreed within 0.13 meV per atom in nine of ten, but about one magnetic run in fifty ended in another state."}, "notes": ["A learned potential took the relaxation's first steps, and DFT finished it. No distortion of lower symmetry was looked for, except any that an order of spins or orbitals brings, so the crystal may be unstable against one.", "The hull is built from a list of measured and predicted phases of these elements, in the same method. Most of those were relaxed by a learned potential and then loosely by DFT, which in a few left the potential's cell as it was.", "In our tests the cohesive energies of 22 transition metals missed by 0.4 eV per atom on average, and a compound carries its elements' errors in proportion.", "The states at the Fermi level are averaged over about 0.1 eV.", "The formation energy is relative to ω-Zr (lower in r²SCAN than its usual form), ferromagnetic fcc Co (lower in r²SCAN than its usual form) and fcc Al.", "r²SCAN puts the magnetic metals Cr, Fe and Co too low in energy beside many of their compounds, so one that has been made can seem unstable, most of all where that element is among its competing phases. In our tests, the formation energies of CoSb, Co₂P, Zr₂Co, HfCo₂, FeGe, FeSi and Cr₃Si lay about 0.1 to 0.2 eV per atom above measured ones, but those of Pt's alloys with Cr or Fe (CrPt₃, FePt, FePt₃ and Fe₃Pt) lay about as far below."], "structure": {"cell": {"a": 6.229, "b": 4.078, "c": 7.368}, "sites": [["Zr", "4c", 0.029, 0.25, 0.1759], ["Co", "4c", 0.2478, 0.25, 0.8847], ["Al", "4c", 0.1393, 0.25, 0.5606]], "relaxed_in": "r²SCAN", "before_relaxation": {"source": "a calculated one from the Open Quantum Materials Database", "space_group": "Pnma", "cell": {"a": 6.277, "b": 4.069, "c": 7.418}, "sites": [["Zr", "4c", 0.0301, 0.25, 0.1759], ["Co", "4c", 0.2494, 0.25, 0.882], ["Al", "4c", 0.1397, 0.25, 0.5597]]}}, "values": {"formation_energy_eV_per_atom": -0.48, "energy_above_hull_meV_per_atom": 43, "cohesive_energy_eV_per_atom": 5.15, "band_gap_eV": 0.0, "states_at_fermi_level_per_eV_per_atom": 0.65, "unenhanced_sommerfeld_coefficient_mJ_per_K2_per_mol_of_atoms": 1.54, "density_g_per_cm3": 6.29, "volume_Å3_per_atom": 15.6, "magnetic_order": "none", "dimensions_of_bonding": 3, "is_polar": false, "nearest_neighbours_Å": {"Co–Al": 2.47, "Zr–Co": 2.54}, "neighbours": {"Zr": "5 Co (1 at 2.54, 2 at 2.71 and 2 at 2.91 Å), 6 Al at 2.92 to 3.02 Å and 4 Zr (2 at 3.30 and 2 at 3.32 Å)", "Co": "4 Al (1 at 2.47, 1 at 2.48 and 2 at 2.52 Å) and 5 Zr (1 at 2.54, 2 at 2.71 and 2 at 2.91 Å)", "Al": "4 Co (1 at 2.47, 1 at 2.48 and 2 at 2.52 Å), 2 Al at 2.82 Å and 6 Zr at 2.92 to 3.02 Å [distorted cuboctahedron]"}, "shortest_distances_of_other_pairs_Å": {"Co–Co": 3.69}, "lowest_mixture_of_other_formulas": [{"formula": "Co2ZrAl", "space_group": "Fm-3m", "share_of_atoms": 0.667, "formation_energy_eV_per_atom": -0.513, "structure_is_from": "the Materials Project"}, {"formula": "Zr6Al7", "space_group": "R-3m", "share_of_atoms": 0.217, "formation_energy_eV_per_atom": -0.558, "structure_is_by_analogy": true}, {"formula": "Zr4Al3", "space_group": "P6/mmm", "share_of_atoms": 0.117, "formation_energy_eV_per_atom": -0.512, "structure_is_from": "the Materials Project"}], "energy_above_that_mixture_meV_per_atom": 43}, "notes_on_the_results": {"notes": ["Another structure of this formula, one built by analogy with a form of ZrCoGa, in space group P-62m, lies 32 meV per atom below the crystal. That structure has a formation energy of −0.512 eV per atom and 15.7 Å³ per atom, and is listed with 9 atoms in its primitive cell. On its own mesh of k-points, that structure's gap is zero in r²SCAN.", "No lower state came from starting with parallel or opposed spins."]}, "run_times": {"relaxation_and_ground_state": ["The learned potential PET-OMat, first guess at the structure, which DFT may not use (12 atoms): 7 s on 4 vCPUs (AMD EPYC).", "r²SCAN single point, 4 runs (12 atoms): from 14 s (240 k-points, light settings) to 26 s (450 k-points) on 4 vCPUs (AMD EPYC), summing to 70 s.", "r²SCAN single point, 8 runs (spin-polarised, light settings): from 9 s (12 atoms, 240 k-points) to 30 s (24 atoms, 120 k-points) on 16 vCPUs (AMD EPYC), summing to 2.2 min.", "r²SCAN relaxation (12 atoms, 210 k-points, 5 steps): 11 s on 16 vCPUs (AMD EPYC).", "r²SCAN single point with band energies (12 atoms, 240 k-points, bands at 220 k-points): 8 s on 16 vCPUs (AMD EPYC).", "Together these used 45 vCPU-minutes."]}}